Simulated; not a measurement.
{"material": "amorphous SiO₂/largely crystalline HfO₂ with an oxide layer of 50% Mo and 50% Pm", "family": "dipole layers between amorphous silica and largely crystalline hafnia", "design": {"dopant": "Mo", "codopant": "Pm", "share": 50}, "added_cations_1e14_per_cm2": {"Mo": 3.63, "Pm": 3.63}, "method": "Learned potentials made this structure. NEP89 quenched the two films, and PET-MAD relaxed them, and then, with every mass set to 25 u, melted the middle of the stack at 5000 K, held it at 3200 K for 4.5 ps, cooled it to 1400 K in 9 ps and then to 100 K, and relaxed it. r²SCAN in our DFT code at 500 eV (PAW, Γ point, dipole correction) then relaxed it for up to 12 steps, towards 0.12 eV/Å. Atoms tagged 0 stayed where the potentials put them, and those tagged 2 moved as one body. The undoped stacks' and crystalline oxides' values were calculated beforehand in our DFT code, with the same PAW files. A threshold shift is the vacuum step of a blank, which is the same stack with a layer of HfO₂, less this stack's. The learned potential is poor for open 4f shells, so it melted La in place of Pm, and only the DFT relaxation tells the two apart. There Pm is trivalent, with its 4f electrons held in the core, so their levels are left out of the gap.", "check_against_measurements": "This method missed its check: for six elements, differences between mean shifts were 0.32 V off, where 0.25 was allowed and predicting no change gives 0.44. That supports a large change's direction, and not its size. The other quantities are unchecked. No measured shift was compared for Mo. No measured shift was compared for Pm.", "limits": "There is no silicon channel, gate metal or fixed charge, and the layer was put at the interface by hand. The potentials have no explicit long-range electrostatics. PET-MAD's energies favour large dipoles more than r²SCAN's do, so it probably exaggerates differences between layers. The slab's free faces can set its gap. The melt's height is fixed by an assumed volume for each oxide, which the added thickness mostly repeats.", "note": "This is one small glass. Its step scatters from glass to glass by 0.6 to 1.2 V, depending on the layer, so only the mean of many is a prediction. A state's shares are as our DFT code divides it among the atoms, and another division would give other shares.", "caution": "Some of these results are doubtful; see the notes after them.", "zero_of_the_shifts": "The blank only adds HfO₂ to HfO₂, which should shift nothing, yet its vacuum step lies 0.26 ± 0.05 V from that of the stack with no layer, for an unknown cause. So the zero of these shifts is unsure by about that much, and those from the blank were mostly more negative than the measured ones.", "threshold_shift_of_all_cells_V": {"mean": -0.366, "standard_error": 0.074, "cells": 124, "mean_from_the_stack_with_no_layer": -0.095}, "r2SCAN": {"vacuum_step_hafnia_less_silica_eV": -1.369, "slab_gap_eV": 2.313, "highest_filled_state_shares": {"O": 0.95, "Si": 0.0, "Hf": 0.05, "Mo": 0.0, "Pm": 0.0}, "lowest_empty_state_shares": {"O": 0.38, "Si": 0.0, "Hf": 0.03, "Mo": 0.58, "Pm": 0.01}, "threshold_shift_V": -0.093, "largest_force_left_eV_per_angstrom": 0.095, "dopants": {"Mo": {"effective_coordination_number": 4.12, "oxygen_bond_angstrom": 1.797, "share_of_its_oxygens_on_Si": 0.06, "share_of_its_oxygens_on_Hf": 0.41}, "Pm": {"effective_coordination_number": 6.02, "oxygen_bond_angstrom": 2.403, "share_of_its_oxygens_on_Si": 0.22, "share_of_its_oxygens_on_Hf": 0.52}}, "Si_O_Si_bridges": 46, "oxygens_on_one_Si": 4, "O_O_bonds": 0}, "structure_from_the_learned_potentials": {"cell_angstrom": [10.5, 10.5, 30.0], "elements": "O Si O O O O O O O O O O O Si Si Si O O Si Si O O O O Si Si O Si Si O Si O Si O O O O Si O Si Si O O O Si O O O O O Si O O O O O O O Si O Si O Si O O Si Si Si Si O O O Hf O O Hf Hf O O O O O O O O O O O O Hf O O O Hf O Hf O O O O O O Hf O Hf O O Hf Hf Hf O O Hf O O O Hf Hf O O O O Hf O Hf Hf O Hf O Hf O Hf O O Hf Hf O O O Hf O O O Hf O O O Mo O O Mo O O O O Pm Pm O O O O O O O Mo Pm O Mo O Pm", "tags": "01100111000100001100110111110001100100111000001010010110000111100011001111121122222111212221111211212221112211212222112211212122112221122211121211111111111111111111111111", "positions_angstrom": [[9.02, 7.674, 6.069], [7.828, 7.906, 13.373], [2.934, 8.714, 12.536], [6.569, 7.898, 8.679], [5.704, 0.952, 7.72], [1.995, 6.563, 13.661], [7.004, 6.576, 12.884], [2.641, 1.724, 9.704], [7.184, 9.766, 6.131], [5.627, 4.313, 5.503], [6.888, 3.154, 7.388], [1.282, 2.959, 11.581], [9.786, 10.264, 6.028], [10.114, 6.482, 6.407], [3.222, 9.884, 6.349], [6.782, 3.162, 5.759], [9.373, 7.555, 12.803], [0.387, 9.237, 11.77], [4.653, 4.762, 6.768], [9.652, 3.538, 6.043], [5.77, 6.176, 10.459], [0.404, 7.068, 10.389], [3.261, 10.345, 7.901], [5.745, 2.716, 9.791], [5.835, 5.801, 12.048], [1.804, 6.478, 9.816], [2.138, 9.695, 10.053], [9.975, 7.965, 11.336], [9.175, 4.836, 8.665], [6.327, 1.685, 5.269], [5.993, 0.391, 6.197], [7.217, 10.177, 10.231], [1.947, 9.666, 11.669], [0.166, 2.249, 5.902], [3.303, 5.57, 6.344], [0.197, 5.02, 12.357], [5.41, 5.811, 7.734], [2.508, 6.942, 6.761], [6.94, 8.15, 17.445], [5.552, 2.73, 11.412], [7.728, 8.872, 9.377], [2.224, 7.022, 8.354], [3.272, 8.268, 6.269], [9.987, 6.098, 7.999], [8.67, 9.215, 6.559], [1.891, 0.118, 5.728], [8.616, 8.09, 10.475], [4.352, 3.371, 7.605], [6.28, 1.378, 11.989], [10.084, 5.055, 5.597], [0.534, 0.724, 6.431], [9.66, 4.193, 10.074], [1.067, 7.062, 6.05], [2.246, 0.682, 12.164], [6.038, 4.151, 12.07], [8.748, 9.251, 8.181], [8.274, 3.358, 5.188], [9.363, 3.619, 7.627], [5.638, 2.512, 8.194], [3.952, 2.67, 11.781], [7.314, 0.102, 11.824], [4.478, 6.293, 12.816], [0.503, 4.309, 10.974], [4.597, 10.316, 5.629], [0.81, 0.624, 8.061], [6.348, 6.304, 8.934], [2.562, 2.011, 11.292], [3.05, 7.054, 12.551], [2.168, 0.381, 8.95], [7.698, 5.417, 8.929], [7.098, 9.211, 12.671], [1.597, 4.87, 9.878], [0.313, 7.747, 18.925], [10.384, 5.653, 19.31], [7.078, 8.821, 21.134], [1.954, 0.836, 24.38], [1.82, 10.382, 20.659], [0.102, 3.254, 17.047], [3.703, 7.234, 24.812], [3.703, 10.041, 24.752], [7.202, 10.043, 24.76], [7.205, 1.985, 24.81], [3.704, 4.792, 24.757], [2.085, 6.731, 20.175], [7.188, 3.526, 21.163], [3.732, 4.002, 21.149], [8.944, 4.838, 22.804], [2.357, 4.754, 16.019], [8.953, 7.56, 22.996], [8.953, 0.838, 24.382], [5.452, 10.086, 22.798], [7.006, 0.795, 20.49], [7.934, 5.753, 18.068], [5.285, 10.338, 20.786], [1.921, 9.12, 19.073], [1.954, 6.086, 24.384], [2.333, 1.805, 15.2], [9.676, 5.504, 15.743], [8.943, 10.087, 22.798], [9.925, 8.598, 17.168], [7.202, 4.794, 24.766], [5.453, 4.838, 22.803], [5.455, 0.837, 24.384], [3.613, 0.856, 20.452], [5.63, 4.758, 20.67], [3.668, 8.866, 21.196], [3.704, 1.982, 24.81], [0.204, 3.423, 23.284], [10.174, 1.654, 18.121], [1.947, 4.804, 20.628], [1.951, 4.834, 22.802], [8.582, 0.231, 18.523], [3.706, 8.672, 23.281], [1.954, 2.308, 22.992], [5.454, 7.559, 22.999], [1.951, 10.083, 22.797], [3.564, 7.872, 19.432], [8.951, 4.467, 20.459], [0.202, 10.042, 24.75], [0.205, 7.234, 24.81], [0.105, 0.822, 20.102], [0.211, 8.965, 21.115], [0.204, 8.671, 23.28], [8.898, 2.973, 19.132], [7.204, 3.428, 23.287], [8.861, 10.071, 20.529], [7.205, 7.236, 24.812], [3.704, 3.423, 23.284], [0.261, 3.771, 21.163], [8.34, 9.709, 16.654], [0.206, 1.983, 24.809], [8.952, 6.088, 24.387], [5.456, 2.31, 22.998], [5.072, 6.525, 19.792], [6.979, 7.563, 19.501], [5.455, 6.087, 24.388], [8.954, 2.311, 22.996], [0.203, 4.792, 24.755], [6.285, 0.026, 16.974], [0.972, 4.924, 17.496], [5.592, 3.994, 18.841], [1.954, 7.557, 22.994], [4.348, 2.407, 17.059], [7.203, 8.677, 23.284], [7.829, 0.354, 14.882], [2.444, 4.395, 18.713], [4.179, 7.539, 17.433], [5.315, 8.934, 16.794], [1.771, 1.298, 18.0], [6.482, 5.578, 15.748], [3.011, 1.309, 16.708], [7.46, 5.948, 20.582], [9.702, 0.77, 16.363], [2.896, 6.793, 10.942], [3.674, 10.139, 16.646], [6.743, 2.032, 18.482], [0.276, 7.672, 15.112], [1.243, 6.932, 17.321], [5.298, 9.118, 19.172], [9.922, 2.483, 14.19], [0.125, 10.048, 14.29], [7.739, 3.337, 16.61], [8.263, 8.182, 14.923], [5.419, 8.537, 15.167], [8.0, 5.06, 16.461], [4.363, 4.994, 17.111], [8.892, 8.28, 19.496], [9.404, 0.808, 14.192], [8.761, 0.652, 12.389], [1.204, 4.031, 14.11]]}, "structure_after_r2SCAN": {"cell_angstrom": [10.5, 10.5, 30.0], "elements": "O Si O O O O O O O O O O O Si Si Si O O Si Si O O O O Si Si O Si Si O Si O Si O O O O Si O Si Si O O O Si O O O O O Si O O O O O O O Si O Si O Si O O Si Si Si Si O O O Hf O O Hf Hf O O O O O O O O O O O O Hf O O O Hf O Hf O O O O O O Hf O Hf O O Hf Hf Hf O O Hf O O O Hf Hf O O O O Hf O Hf Hf O Hf O Hf O Hf O O Hf Hf O O O Hf O O O Hf O O O Mo O O Mo O O O O Pm Pm O O O O O O O Mo Pm O Mo O Pm", "tags": "01100111000100001100110111110001100100111000001010010110000111100011001111121122222111212221111211212221112211212222112211212122112221122211121211111111111111111111111111", "positions_angstrom": [[9.02, 7.674, 6.069], [7.686, 7.93, 13.209], [3.079, 8.817, 12.477], [6.569, 7.898, 8.679], [5.704, 0.952, 7.72], [1.859, 6.842, 13.629], [6.921, 6.552, 12.802], [2.574, 1.742, 9.715], [7.184, 9.766, 6.131], [5.627, 4.313, 5.503], [6.888, 3.154, 7.388], [1.236, 3.028, 11.618], [9.786, 10.264, 6.028], [10.114, 6.482, 6.407], [3.222, 9.884, 6.349], [6.782, 3.162, 5.759], [9.267, 7.592, 12.734], [0.475, 9.118, 11.834], [4.653, 4.762, 6.768], [9.652, 3.538, 6.043], [5.692, 6.158, 10.421], [0.312, 7.099, 10.265], [3.261, 10.345, 7.901], [5.719, 2.733, 9.784], [5.721, 5.788, 12.006], [1.753, 6.513, 9.801], [2.117, 9.695, 10.039], [9.96, 7.975, 11.295], [9.175, 4.836, 8.665], [6.327, 1.685, 5.269], [5.993, 0.391, 6.197], [7.067, 10.217, 10.084], [1.986, 9.676, 11.656], [0.166, 2.249, 5.902], [3.303, 5.57, 6.344], [0.164, 5.183, 12.235], [5.41, 5.811, 7.734], [2.508, 6.942, 6.761], [6.546, 8.32, 17.08], [5.482, 2.735, 11.395], [7.689, 8.908, 9.339], [2.224, 7.022, 8.354], [3.272, 8.268, 6.269], [9.987, 6.098, 7.999], [8.67, 9.215, 6.559], [1.891, 0.118, 5.728], [8.594, 8.22, 10.476], [4.352, 3.371, 7.605], [6.197, 1.374, 11.952], [10.084, 5.055, 5.597], [0.534, 0.724, 6.431], [9.652, 4.163, 10.056], [1.067, 7.062, 6.05], [2.157, 0.707, 12.141], [5.953, 4.152, 12.068], [8.748, 9.251, 8.181], [8.274, 3.358, 5.188], [9.363, 3.619, 7.627], [5.638, 2.512, 8.194], [3.894, 2.677, 11.762], [7.188, 0.093, 11.675], [4.372, 6.291, 12.785], [0.493, 4.353, 10.935], [4.597, 10.316, 5.629], [0.81, 0.624, 8.061], [6.348, 6.304, 8.934], [2.489, 2.044, 11.304], [2.994, 7.162, 12.549], [2.168, 0.381, 8.95], [7.698, 5.417, 8.929], [6.932, 9.183, 12.471], [1.59, 4.899, 9.851], [-0.098, 8.023, 18.608], [10.097, 5.92, 18.934], [6.596, 9.181, 20.682], [1.48, 1.17, 23.902], [1.426, 10.678, 20.193], [-0.183, 3.522, 16.653], [3.229, 7.569, 24.334], [3.229, 10.376, 24.275], [6.728, 10.378, 24.282], [6.731, 2.319, 24.333], [3.23, 5.127, 24.28], [1.67, 7.071, 19.834], [6.752, 3.833, 20.7], [3.262, 4.291, 20.708], [8.47, 5.173, 22.326], [2.093, 4.949, 15.717], [8.478, 7.894, 22.519], [8.479, 1.172, 23.905], [4.978, 10.421, 22.321], [6.502, 1.109, 19.914], [7.866, 5.596, 17.729], [4.814, 10.658, 20.303], [1.503, 9.429, 18.604], [1.48, 6.421, 23.907], [1.987, 2.099, 14.79], [9.479, 5.698, 15.348], [8.468, 10.422, 22.321], [9.623, 8.823, 16.857], [6.727, 5.129, 24.288], [4.978, 5.173, 22.326], [4.981, 1.172, 23.906], [3.161, 1.187, 19.991], [5.155, 4.99, 20.174], [3.203, 9.173, 20.701], [3.229, 2.317, 24.332], [-0.27, 3.758, 22.807], [9.822, 1.911, 17.709], [1.46, 5.136, 20.208], [1.477, 5.169, 22.324], [8.204, 0.477, 18.102], [3.231, 9.007, 22.804], [1.48, 2.642, 22.515], [4.98, 7.894, 22.521], [1.477, 10.418, 22.32], [3.087, 8.141, 18.917], [8.466, 4.735, 19.888], [-0.273, 10.376, 24.272], [-0.27, 7.569, 24.332], [-0.301, 1.11, 19.668], [-0.235, 9.239, 20.616], [-0.27, 9.006, 22.803], [8.465, 3.153, 18.662], [6.73, 3.762, 22.81], [8.421, 10.362, 20.058], [6.731, 7.57, 24.335], [3.23, 3.758, 22.806], [-0.235, 4.064, 20.684], [7.999, 9.837, 16.303], [-0.269, 2.318, 24.332], [8.478, 6.423, 23.91], [4.982, 2.644, 22.521], [4.587, 6.718, 19.185], [6.475, 7.893, 19.125], [4.981, 6.422, 23.911], [8.48, 2.646, 22.519], [-0.272, 5.127, 24.278], [5.952, 0.242, 16.587], [0.698, 5.222, 17.122], [5.258, 4.164, 18.383], [1.48, 7.892, 22.517], [4.043, 2.643, 16.623], [6.729, 9.011, 22.807], [7.609, 0.373, 14.499], [2.165, 4.765, 18.347], [3.796, 7.786, 16.915], [4.947, 9.174, 16.349], [1.451, 1.572, 17.568], [6.19, 5.724, 15.564], [2.691, 1.566, 16.282], [6.957, 6.233, 20.076], [9.381, 0.959, 16.008], [2.785, 6.883, 10.954], [3.328, 10.381, 16.175], [6.402, 2.243, 17.918], [0.081, 7.878, 14.87], [0.999, 7.22, 17.024], [4.818, 9.373, 18.713], [9.617, 2.578, 13.82], [0.006, 10.172, 14.139], [7.527, 3.419, 16.065], [8.052, 8.247, 14.758], [5.187, 8.773, 14.742], [7.782, 5.141, 16.048], [4.054, 5.284, 16.797], [8.418, 8.523, 19.096], [9.235, 0.874, 13.936], [8.692, 0.564, 12.122], [0.782, 4.12, 14.051]]}, "notes_on_the_results": {"known_limit": "Where our DFT code holds a lanthanide's 4f shell in the core, it uses pslibrary's PAW files with an added f projector. That projector was set by agreement with VASP, so a repeat in VASP isn't wholly independent. "}, "run_times": ["melt and quench of 2 cells with the learned potential PET-MAD, 64 runs (170 atoms): 2,472 to 7,018 s each on 4 vCPUs (AMD EPYC, Intel Xeon).", "r²SCAN relaxation in our DFT code, 126 runs (170 atoms): 130 to 1,284 s each on 16 vCPUs (AMD EPYC, Intel Xeon).", "HSE06 single point in our DFT code, 4 runs (170 atoms): 498 to 1,972 s each on 16 vCPUs (AMD EPYC, Intel Xeon)."]}